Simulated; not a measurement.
{"formula": "La6CoIr2Pt", "space_group": "R3", "property": "orbital make-up of the electronic states", "method": {"name": "r²SCAN, with Löwdin's projections of the states", "program": "our DFT code", "known_error": "In our tests on 61 crystals, our DFT code and VASP agreed within 0.05 eV on a centre and 1 point on a share nine times in ten, but another choice of orbitals often changes a share by 10 to 60% of itself, and typically moves a centre by 0.1 eV, or by 0.3 for an early metal's d and 0.7 for a metal's p."}, "notes": ["Our DFT code projects the states on free atoms' orbitals, made orthogonal by Löwdin's method, and our own script averages over energy, so counts and shares are approximate.", "A shell's centre is the mean energy of the middle 80% of its filled states, over all its element's atoms, and its marks are the means around their 10% and 90% points. Its count includes its share of the bonds, so a formally empty shell has one too.", "Energies are from the Fermi level, and states are counted down to −12 eV, or −17 for La 5d. A shell may have gaps between its marks, so its centre is a mean and needn't be a level. Weight in a distant band can pull a mark far out, and the centre too.", "Densities of states are of both spins, and are converged to about 5%, except beside narrow peaks and in dips. Those at the Fermi level are averaged over about 0.1 eV, so beside a steep edge they take in its tail.", "The rest of the states lies in shells that aren't named, such as most elements' outer s, or in no orbital, as between the atoms. Most metals' empty p shells aren't projected on, so their neighbours' counts and shares take in part of that weight.", "The d shell of La is wide enough to take in part of the neighbours' states, so its weight in the filled states and at the Fermi level can be too high.", "The f shell of La is empty in the free atom, so its count is mixed in from other states, and its weight in the filled states and at the Fermi level depends much on the projection.", "These states are calculated without spin–orbit coupling, which would split Ir 5d and Pt 5d.", "The remaining notes are on the crystal's structure and ground state.", "r²SCAN puts the magnetic metals Cr, Fe and Co too low in energy beside many of their compounds, so one that has been made can seem unstable, most of all where that element is among its competing phases."], "values": {"filled_shells": {"La 5d": {"electrons_per_atom": 2.1, "centre_eV": -2.21, "lower_mark_eV": -3.9, "upper_mark_eV": -0.5}, "La 4f": {"electrons_per_atom": 0.2, "centre_eV": -2.04, "lower_mark_eV": -3.6, "upper_mark_eV": -0.4}, "Co 3d": {"electrons_per_atom": 8.0, "centre_eV": -1.43, "lower_mark_eV": -1.9, "upper_mark_eV": -1.1}, "Ir 5d": {"electrons_per_atom": 8.0, "centre_eV": -2.72, "lower_mark_eV": -3.5, "upper_mark_eV": -2.0}, "Pt 5d": {"electrons_per_atom": 8.9, "centre_eV": -3.72, "lower_mark_eV": -4.1, "upper_mark_eV": -2.7}}, "states_at_the_fermi_level_per_eV_per_atom": 0.67, "mean_states_per_eV_per_atom_in_ranges_from_the_fermi_level": {"−1.5 to 0 eV": 0.91, "−0.3 to 0 eV": 0.45, "0 to 0.3 eV": 0.81, "0 to 1.5 eV": 1.19}, "shares_at_the_fermi_level_percent": {"La 5d": 58, "La 4f": 7, "Co 3d": 6, "Ir 5d": 5, "Pt 5d": 1, "the rest": 23}, "states_at_the_fermi_level_per_eV_per_atom_of_its_element": {"La 5d": 0.65, "La 4f": 0.073, "Co 3d": 0.38, "Ir 5d": 0.15, "Pt 5d": 0.1}}, "structure": {"cell": {"a": 7.2, "c": 19.799}, "sites": [["La", "9b", 0.0054, 0.66, 0], ["La", "9b", 0.0109, 0.3395, 0.1628], ["Co", "3a", 0, 0, 0.4095], ["Ir", "3a", 0, 0, 0.2474], ["Ir", "3a", 0, 0, 0.7516], ["Pt", "3a", 0, 0, 0.9139]], "relaxed_in": "r²SCAN", "starting_structure": "a calculated one from the Alexandria database"}, "ground_state": {"method": "r²SCAN", "program": "our DFT code", "energy_above_hull_meV_per_atom": 93, "magnetic_order": "none"}, "notes_on_the_results": {"notes": ["Within 1.5 eV of the Fermi level the density of states, per eV and atom and averaged over about 0.1 eV, is highest (2.94) at −1.45 eV. It stays above half of that from −1.63 to −1.27 eV, which reaches beyond those 1.5 eV. Within 1.5 eV of the Fermi level it is lowest (0.40) at −0.15 eV."]}, "run_times": {"this_property": ["Our DFT code, r²SCAN single point with density of states (10 atoms, 6×6×6 k-mesh, 11×11×11 k-mesh for the density of states): 1.9 min on 16 vCPUs (AMD EPYC)."]}}